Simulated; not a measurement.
{"material": "amorphous SiO₂/largely crystalline HfO₂ with an oxide layer of 50% Ga and 50% V", "family": "dipole layers between amorphous silica and largely crystalline hafnia", "design": {"dopant": "V", "codopant": "Ga", "share": 50}, "added_cations_1e14_per_cm2": {"Ga": 3.63, "V": 3.63}, "method": "Learned potentials made this structure. NEP89 quenched the two films, and PET-MAD relaxed them, and then, with every mass set to 25 u, melted the middle of the stack at 5000 K, held it at 3200 K for 4.5 ps, cooled it to 1400 K in 9 ps and then to 100 K, and relaxed it. r²SCAN at 500 eV (PAW, Γ point, dipole correction) then relaxed it for up to 12 steps, towards 0.12 eV/Å. Atoms tagged 0 stayed where the potentials put them, and those tagged 2 moved as one body. The undoped stacks' and crystalline oxides' values were calculated beforehand in the DFT code, with the same PAW files. A threshold shift is the vacuum step of a blank, which is the same stack with a layer of HfO₂, less this stack's.", "check_against_measurements": "This method missed its check: for six elements, differences between mean shifts were 0.32 V off, where 0.25 was allowed and predicting no change gives 0.44. That supports a large change's direction, and not its size. The other quantities are unchecked. No measured shift was compared for Ga. No measured shift was compared for V.", "limits": "There is no silicon channel, gate metal or fixed charge, and the layer was put at the interface by hand. The potentials have no explicit long-range electrostatics. PET-MAD's energies favour large dipoles more than r²SCAN's do, so it probably exaggerates differences between layers. The slab's free faces can set its gap. The melt's height is fixed by an assumed volume for each oxide, which the added thickness mostly repeats.", "note": "This is one small glass. Its step scatters from glass to glass by 0.6 to 1.2 V, depending on the layer, so only the mean of many is a prediction. A state's shares are as the DFT code divides it among the atoms, and another division would give other shares.", "zero_of_the_shifts": "The blank only adds HfO₂ to HfO₂, which should shift nothing, yet its vacuum step lies 0.26 ± 0.05 V from that of the stack with no layer, for an unknown cause. So the zero of these shifts is unsure by about that much, and those from the blank were mostly more negative than the measured ones. This layer's mean shift is negative from the blank and positive from the stack with no layer, so the calculation doesn't show which way it moves a threshold.", "threshold_shift_of_all_cells_V": {"mean": -0.063, "standard_error": 0.073, "cells": 124, "mean_from_the_stack_with_no_layer": 0.216}, "r2SCAN": {"vacuum_step_hafnia_less_silica_eV": -1.753, "slab_gap_eV": 2.454, "highest_filled_state_shares": {"O": 0.94, "Si": 0.0, "Hf": 0.01, "Ga": 0.04, "V": 0.0}, "lowest_empty_state_shares": {"O": 0.26, "Si": 0.01, "Hf": 0.0, "Ga": 0.0, "V": 0.72}, "threshold_shift_V": 0.076, "largest_force_left_eV_per_angstrom": 0.07, "dopants": {"Ga": {"effective_coordination_number": 3.86, "oxygen_bond_angstrom": 1.856, "share_of_its_oxygens_on_Si": 0.08, "share_of_its_oxygens_on_Hf": 0.77}, "V": {"effective_coordination_number": 3.7, "oxygen_bond_angstrom": 1.714, "share_of_its_oxygens_on_Si": 0.33, "share_of_its_oxygens_on_Hf": 0.4}}, "Si_O_Si_bridges": 43, "oxygens_on_one_Si": 10, "O_O_bonds": 0}, "structure_from_the_learned_potentials": {"cell_angstrom": [10.5, 10.5, 30.0], "elements": "O O O O Si O O Si Si Si O O Si O O O O Si Si O O O O O Si Si O Si O O O O O Si Si Si O Si Si Si Si O O O O O O Si O O O O O O O O O O Si Si Si O O Si O O Si O O O Si O O O Hf O O Hf O O O Hf O O Hf O Hf Hf O O O O Hf Hf Hf O O O Hf Hf O O O O O O O Hf Hf Hf Hf O O Hf Hf O O O O Hf O O Hf Hf O Hf O Hf O O O Hf O O O O O O Hf O O O O O Ga O Ga O O O V O O O V Ga O O V O O O Ga V O O O O", "tags": "010010111110011101101110100110101000000001110010011010100001000001101110212112121222212221121112211222222211111112221111121121121212121222221211111111111111111111111111", "positions_angstrom": [[6.782, 2.084, 7.734], [9.477, 7.86, 10.98], [2.41, 1.189, 8.532], [6.141, 0.869, 5.494], [10.282, 6.905, 12.066], [6.708, 7.78, 6.763], [5.102, 7.638, 12.456], [1.454, 7.483, 14.53], [10.138, 4.928, 9.995], [5.58, 8.982, 13.246], [2.952, 1.588, 14.505], [4.824, 8.987, 5.615], [7.979, 6.825, 7.181], [5.421, 2.307, 12.187], [4.611, 6.239, 10.073], [0.504, 5.789, 11.087], [10.348, 5.186, 8.416], [2.454, 0.47, 9.981], [8.364, 7.083, 10.068], [9.706, 1.882, 8.137], [1.433, 1.312, 10.909], [6.772, 8.812, 14.322], [8.613, 5.469, 10.211], [5.014, 4.557, 7.931], [5.306, 0.919, 11.339], [10.426, 5.354, 6.801], [1.465, 5.712, 6.349], [10.484, 1.976, 11.109], [2.1, 9.423, 9.604], [2.702, 5.34, 8.627], [10.379, 3.392, 10.361], [10.083, 3.88, 6.244], [3.418, 3.787, 12.691], [9.359, 0.531, 8.971], [7.016, 2.098, 6.121], [4.957, 0.007, 6.223], [5.346, 5.989, 5.673], [6.513, 0.741, 8.591], [1.21, 9.049, 8.255], [5.143, 7.518, 6.282], [9.977, 2.309, 6.59], [6.886, 7.275, 10.686], [0.279, 6.797, 15.468], [0.457, 4.94, 18.667], [9.336, 6.486, 6.305], [7.905, 10.429, 8.61], [3.864, 0.581, 10.733], [2.366, 6.455, 7.5], [0.948, 1.643, 6.255], [5.837, 10.184, 12.21], [6.252, 1.176, 10.087], [7.331, 5.355, 7.37], [9.316, 5.623, 16.912], [8.602, 1.874, 5.781], [4.218, 3.667, 10.274], [1.222, 7.476, 8.045], [6.362, 3.542, 5.721], [3.753, 7.246, 7.146], [2.174, 0.802, 6.935], [5.59, 6.555, 11.332], [5.979, 4.816, 6.651], [10.334, 9.829, 8.53], [5.356, 10.391, 7.82], [4.13, 4.898, 9.248], [1.809, 9.721, 6.907], [9.162, 6.338, 13.082], [4.779, 3.739, 11.806], [3.577, 0.885, 6.115], [9.404, 0.933, 10.519], [5.709, 5.057, 12.034], [10.333, 2.829, 14.074], [8.545, 7.534, 8.501], [7.599, 5.524, 22.679], [9.255, 1.602, 20.888], [2.347, 6.643, 22.976], [2.298, 7.313, 20.757], [5.78, 4.09, 20.418], [9.349, 1.391, 22.977], [2.39, 10.093, 12.745], [7.597, 8.05, 22.487], [9.21, 4.011, 20.162], [4.097, 4.059, 24.076], [4.089, 2.802, 22.492], [5.848, 8.015, 24.439], [2.347, 1.394, 22.977], [0.662, 1.971, 18.973], [5.849, 6.641, 22.971], [4.097, 9.308, 24.074], [2.35, 5.209, 24.505], [6.076, 9.205, 20.135], [6.272, 10.245, 17.213], [0.594, 8.049, 22.489], [7.641, 7.878, 20.366], [2.394, 0.642, 18.984], [4.049, 3.002, 20.455], [5.851, 5.207, 24.499], [0.596, 2.8, 22.494], [1.753, 0.667, 17.114], [5.659, 0.308, 19.051], [5.848, 1.392, 22.975], [9.348, 2.764, 24.447], [2.345, 8.016, 24.445], [5.848, 10.456, 24.502], [2.349, 10.458, 24.503], [4.097, 0.277, 22.683], [7.597, 2.799, 22.491], [2.407, 1.652, 20.849], [3.91, 6.105, 16.328], [7.524, 2.844, 20.331], [0.71, 3.399, 20.386], [4.18, 7.982, 20.259], [7.459, 6.772, 18.772], [5.83, 6.771, 20.873], [0.597, 9.305, 24.074], [7.598, 9.304, 24.072], [9.348, 10.454, 24.504], [9.066, 9.248, 20.127], [1.482, 3.256, 16.657], [4.152, 1.781, 18.807], [9.648, 0.418, 19.278], [9.402, 6.838, 20.899], [7.598, 0.275, 22.685], [8.832, 5.653, 14.91], [5.933, 5.577, 19.015], [9.347, 8.013, 24.442], [0.447, 8.051, 20.357], [2.503, 4.216, 20.339], [7.599, 4.058, 24.072], [5.812, 1.546, 20.837], [9.347, 5.207, 24.501], [0.954, 9.925, 19.748], [0.598, 4.056, 24.078], [2.181, 6.303, 17.256], [5.847, 2.767, 24.443], [5.075, 7.599, 16.37], [0.598, 0.273, 22.684], [0.6, 5.522, 22.685], [2.346, 2.766, 24.449], [9.35, 6.641, 22.972], [4.089, 8.052, 22.489], [9.371, 0.239, 17.328], [4.097, 5.526, 22.684], [7.554, 1.298, 18.943], [5.067, 4.711, 17.36], [9.133, 4.357, 18.247], [4.419, 9.56, 14.341], [5.916, 9.072, 15.916], [1.183, 3.785, 14.067], [0.052, 1.62, 15.133], [3.783, 4.2, 15.258], [0.513, 6.254, 17.46], [0.204, 7.62, 18.371], [2.838, 6.697, 14.688], [1.745, 9.058, 15.039], [2.758, 10.261, 14.25], [7.994, 1.397, 16.988], [0.927, 7.59, 12.985], [4.306, 6.738, 18.774], [2.842, 3.309, 14.245], [9.146, 3.792, 14.491], [7.299, 3.998, 18.37], [6.748, 2.227, 16.034], [6.495, 3.932, 16.466], [0.56, 1.966, 16.812], [6.981, 5.311, 15.384], [9.41, 2.763, 17.299], [3.785, 9.694, 19.209], [10.128, 2.141, 12.655]]}, "structure_after_r2SCAN": {"cell_angstrom": [10.5, 10.5, 30.0], "elements": "O O O O Si O O Si Si Si O O Si O O O O Si Si O O O O O Si Si O Si O O O O O Si Si Si O Si Si Si Si O O O O O O Si O O O O O O O O O O Si Si Si O O Si O O Si O O O Si O O O Hf O O Hf O O O Hf O O Hf O Hf Hf O O O O Hf Hf Hf O O O Hf Hf O O O O O O O Hf Hf Hf Hf O O Hf Hf O O O O Hf O O Hf Hf O Hf O Hf O O O Hf O O O O O O Hf O O O O O Ga O Ga O O O V O O O V Ga O O V O O O Ga V O O O O", "tags": "010010111110011101101110100110101000000001110010011010100001000001101110212112121222212221121112211222222211111112221111121121121212121222221211111111111111111111111111", "positions_angstrom": [[6.782, 2.084, 7.734], [9.39, 7.794, 11.038], [2.41, 1.189, 8.532], [6.141, 0.869, 5.494], [10.138, 6.799, 12.124], [6.708, 7.78, 6.763], [5.041, 7.619, 12.453], [1.202, 7.357, 14.652], [10.089, 4.897, 9.987], [5.465, 8.948, 13.291], [2.772, 1.44, 14.505], [4.824, 8.987, 5.615], [7.979, 6.825, 7.181], [5.375, 2.293, 12.185], [4.58, 6.238, 10.071], [0.414, 5.736, 11.127], [10.348, 5.186, 8.416], [2.44, 0.467, 9.985], [8.317, 7.053, 10.059], [9.706, 1.882, 8.137], [1.419, 1.32, 10.902], [6.585, 8.735, 14.437], [8.558, 5.436, 10.162], [5.014, 4.557, 7.931], [5.279, 0.888, 11.367], [10.426, 5.354, 6.801], [1.465, 5.712, 6.349], [10.459, 1.952, 11.123], [2.099, 9.421, 9.601], [2.702, 5.34, 8.627], [10.316, 3.362, 10.372], [10.083, 3.88, 6.244], [3.342, 3.72, 12.72], [9.359, 0.531, 8.971], [7.016, 2.098, 6.121], [4.957, 0.007, 6.223], [5.346, 5.989, 5.673], [6.513, 0.741, 8.591], [1.21, 9.049, 8.255], [5.143, 7.518, 6.282], [9.977, 2.309, 6.59], [6.84, 7.239, 10.679], [-0.006, 6.702, 15.576], [0.094, 4.696, 18.827], [9.336, 6.486, 6.305], [7.905, 10.429, 8.61], [3.825, 0.546, 10.788], [2.366, 6.455, 7.5], [0.948, 1.643, 6.255], [5.781, 10.173, 12.295], [6.215, 1.12, 10.1], [7.331, 5.355, 7.37], [9.087, 5.315, 16.96], [8.602, 1.874, 5.781], [4.174, 3.666, 10.279], [1.222, 7.476, 8.045], [6.362, 3.542, 5.721], [3.753, 7.246, 7.146], [2.174, 0.802, 6.935], [5.544, 6.536, 11.341], [5.979, 4.816, 6.651], [10.334, 9.829, 8.53], [5.356, 10.391, 7.82], [4.13, 4.898, 9.248], [1.809, 9.721, 6.907], [9.004, 6.183, 13.098], [4.703, 3.715, 11.821], [3.577, 0.885, 6.115], [9.39, 0.905, 10.524], [5.627, 5.04, 12.052], [10.189, 2.687, 14.136], [8.545, 7.534, 8.501], [7.183, 5.289, 22.812], [8.83, 1.327, 21.02], [1.931, 6.408, 23.109], [1.902, 7.073, 20.886], [5.384, 3.836, 20.498], [8.933, 1.156, 23.11], [2.18, 9.929, 12.745], [7.181, 7.815, 22.62], [8.845, 3.738, 20.298], [3.681, 3.824, 24.209], [3.673, 2.568, 22.626], [5.432, 7.781, 24.572], [1.931, 1.159, 23.11], [0.26, 1.723, 19.094], [5.433, 6.407, 23.104], [3.68, 9.073, 24.207], [1.934, 4.974, 24.639], [5.672, 8.967, 20.25], [5.902, 10.112, 17.314], [0.178, 7.814, 22.623], [7.242, 7.655, 20.497], [1.988, 0.39, 19.112], [3.654, 2.754, 20.586], [5.434, 4.972, 24.632], [0.179, 2.565, 22.628], [1.375, 0.45, 17.243], [5.251, 0.079, 19.188], [5.432, 1.157, 23.109], [8.932, 2.529, 24.58], [1.929, 7.781, 24.578], [5.431, 10.221, 24.635], [1.932, 10.223, 24.636], [3.681, 0.042, 22.817], [7.181, 2.565, 22.625], [1.982, 1.422, 20.979], [3.629, 5.957, 16.457], [7.144, 2.614, 20.456], [0.338, 3.133, 20.525], [3.78, 7.724, 20.356], [7.086, 6.568, 18.891], [5.424, 6.519, 20.99], [0.181, 9.07, 24.207], [7.182, 9.069, 24.206], [8.932, 10.22, 24.637], [8.672, 8.999, 20.222], [1.112, 3.067, 16.833], [3.74, 1.536, 18.945], [9.25, 0.178, 19.384], [8.993, 6.605, 21.035], [7.182, 0.04, 22.818], [8.635, 5.515, 14.942], [5.59, 5.349, 19.122], [8.931, 7.778, 24.575], [0.044, 7.806, 20.477], [2.123, 3.974, 20.474], [7.183, 3.823, 24.205], [5.407, 1.296, 20.97], [8.931, 4.972, 24.634], [0.551, 9.682, 19.882], [0.182, 3.821, 24.212], [1.855, 5.97, 17.356], [5.431, 2.532, 24.577], [4.776, 7.475, 16.438], [0.182, 0.038, 22.817], [0.184, 5.287, 22.818], [1.93, 2.532, 24.582], [8.934, 6.406, 23.105], [3.673, 7.817, 22.623], [8.92, -0.042, 17.457], [3.681, 5.291, 22.818], [7.142, 1.096, 19.067], [4.825, 4.565, 17.398], [8.816, 4.092, 18.351], [4.23, 9.452, 14.334], [5.624, 8.94, 15.981], [1.062, 3.622, 14.188], [-0.194, 1.465, 15.191], [3.566, 4.033, 15.347], [0.201, 5.992, 17.583], [-0.099, 7.369, 18.49], [2.558, 6.527, 14.834], [1.573, 8.94, 15.096], [2.557, 10.119, 14.245], [7.564, 1.134, 17.105], [0.737, 7.477, 13.097], [3.958, 6.528, 18.831], [2.72, 3.17, 14.241], [9.002, 3.67, 14.501], [6.981, 3.809, 18.483], [6.437, 2.068, 16.096], [6.258, 3.784, 16.514], [0.207, 1.766, 16.915], [6.793, 5.148, 15.438], [9.037, 2.495, 17.39], [3.387, 9.446, 19.335], [10.114, 2.064, 12.675]]}, "run_times": ["melt and quench of 2 cells with the learned potential PET-MAD, 64 runs (168 atoms): 2,579 to 6,578 s each on 4 vCPUs (AMD EPYC, Intel Xeon).", "r²SCAN relaxation, 128 runs (168 atoms): 126 to 1,663 s each on 16 vCPUs (AMD EPYC, Intel Xeon).", "HSE06 single point, 4 runs (168 atoms): 616 to 1,709 s each on 16 vCPUs (AMD EPYC, Intel Xeon)."]}